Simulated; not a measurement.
{"formula": "C26H29NO6", "space_group": "P1", "property": "relaxed structure and formation energy", "method": {"name": "r²SCAN+rVV10", "program": "dft", "known_error": "On molecular and organic crystals with hydrogen in our tests, none with a Hubbard U, it put 14 formation energies 0.1 eV per atom below their measured enthalpies, and made volumes 5% too small, on average. Its competing phases and elements may have used any of our builds. Put on one zero, their energies agreed within 0.13 meV per atom in nine of ten, but about one magnetic run in fifty ended in another state."}, "notes": ["The hull is built from a list of measured and predicted phases of these elements, in the same method. Most of those were relaxed by a learned potential and then loosely by DFT, which in a few left the potential's cell as it was.", "The formation energy leaves out zero-point energy, which matters with so much hydrogen, and in our tests those of compounds rich in N–H bonds lay 0.06 to 0.19 eV per atom below their measured enthalpies.", "The cohesive energy is relative to free atoms, and not to free molecules.", "An organic compound can lie far above the hull and still keep, since its bonds change only over high barriers.", "The groups are judged by their atoms' distances, and leave out bonds to metals.", "A label such as C1 counts that element's sites, in the structure's order.", "The formation energy is relative to graphite, H₂ molecules, O₂ molecules and N₂ molecules.", "Our list of phases has no other structure of this formula, so none was compared.", "In a crystal of molecules, the gap in r²SCAN+rVV10 was typically 35 to 45% narrower than by G₀W₀ in our tests."], "structure": {"cell": {"a": 6.522, "b": 7.715, "c": 10.804, "alpha": 73.03, "beta": 86.13, "gamma": 87.87}, "sites": [["C", "1a", 0, 0, 0], ["C", "1a", 0.0006, 0.6821, 0.9921], ["C", "1a", 0.1103, 0.2274, 0.8123], ["C", "1a", 0.1171, 0.0429, 0.8709], ["C", "1a", 0.1376, 0.9452, 0.1151], ["C", "1a", 0.1428, 0.7213, 0.8679], ["C", "1a", 0.1839, 0.9195, 0.8062], ["C", "1a", 0.1983, 0.3011, 0.6879], ["C", "1a", 0.2275, 0.4513, 0.1385], ["C", "1a", 0.2595, 0.7725, 0.1207], ["C", "1a", 0.2673, -0.0094, 0.6797], ["C", "1a", 0.2781, 0.1773, 0.6234], ["C", "1a", 0.5021, 0.0324, 0.3419], ["C", "1a", 0.5241, 0.8597, 0.4272], ["C", "1a", 0.627, 0.0699, 0.8751], ["C", "1a", 0.6564, 0.1592, 0.324], ["C", "1a", 0.6614, 0.1779, 0.967], ["C", "1a", 0.6993, 0.8128, 0.4982], ["C", "1a", 0.7155, 0.9062, 0.8941], ["C", "1a", 0.729, 0.626, 0.5909], ["C", "1a", 0.7431, 0.4804, 0.5193], ["C", "1a", 0.8324, 0.112, 0.3932], ["C", "1a", 0.8525, 0.9402, 0.4802], ["C", "1a", 0.8588, 0.8422, 0.0023], ["C", "1a", 0.8899, 0.183, 0.9907], ["C", "1a", 0.8877, 0.5346, 0.399], ["H", "1a", 0.0001, 0.6102, 0.1915], ["H", "1a", 0.0423, 0.9279, 0.2054], ["H", "1a", 0.0713, 0.6673, 0.7986], ["H", "1a", 0.1164, 0.3492, 0.139], ["H", "1a", 0.1537, 0.5135, 0.5386], ["H", "1a", 0.245, 0.0542, 0.1063], ["H", "1a", 0.286, 0.6418, 0.8872], ["H", "1a", 0.2884, 0.4215, 0.2341], ["H", "1a", 0.3252, 0.9004, 0.6247], ["H", "1a", 0.3354, 0.7217, 0.2116], ["H", "1a", 0.3506, 0.4532, 0.0648], ["H", "1a", 0.3456, 0.2303, 0.5255], ["H", "1a", 0.3748, 0.7921, 0.0398], ["H", "1a", 0.3625, 0.0687, 0.2903], ["H", "1a", 0.4029, 0.7621, 0.4393], ["H", "1a", 0.4427, 0.5592, 0.6608], ["H", "1a", 0.5256, 0.1262, 0.7974], ["H", "1a", 0.5921, 0.1039, 0.063], ["H", "1a", 0.6005, 0.4188, 0.8453], ["H", "1a", 0.591, 0.4611, 0.4896], ["H", "1a", 0.6396, 0.295, 0.2588], ["H", "1a", 0.6895, 0.8222, 0.8316], ["H", "1a", 0.7703, 0.7994, 0.0961], ["H", "1a", 0.7957, 0.3524, 0.5854], ["H", "1a", 0.8719, 0.6241, 0.6383], ["H", "1a", 0.9019, 0.2261, 0.0775], ["H", "1a", 0.9072, 0.5647, 0.9985], ["H", "1a", 0.9533, 0.2094, 0.381], ["H", "1a", 0.9887, 0.905, 0.5355], ["O", "1a", 0.0777, 0.5522, 0.4104], ["O", "1a", 0.2021, 0.4839, 0.6326], ["O", "1a", 0.5725, 0.583, 0.6936], ["O", "1a", 0.5688, 0.3517, 0.9364], ["O", "1a", 0.8124, 0.5623, 0.2905], ["O", "1a", 0.9962, 0.3193, 0.8846], ["N", "1a", 0.1186, 0.6284, 0.114]], "relaxed_in": "r²SCAN+rVV10", "before_relaxation": {"source": "a measured one from the Crystallography Open Database", "space_group": "P1", "cell": {"a": 6.698, "b": 7.944, "c": 10.81, "alpha": 72.64, "beta": 85.55, "gamma": 88.01}, "sites": [["C", "1a", 0, 0, 0], ["C", "1a", 0.001, 0.6938, 0.9865], ["C", "1a", 0.1101, 0.2262, 0.8141], ["C", "1a", 0.1144, 0.0464, 0.87], ["C", "1a", 0.1338, 0.9431, 0.1144], ["C", "1a", 0.1387, 0.7374, 0.8606], ["C", "1a", 0.1816, 0.9314, 0.8023], ["C", "1a", 0.1984, 0.303, 0.6902], ["C", "1a", 0.2293, 0.4676, 0.1233], ["C", "1a", 0.2518, 0.7776, 0.1171], ["C", "1a", 0.2676, 0.005, 0.6771], ["C", "1a", 0.279, 0.1868, 0.6248], ["C", "1a", 0.5098, 0.0249, 0.3466], ["C", "1a", 0.5319, 0.8539, 0.4282], ["C", "1a", 0.6363, 0.0707, 0.879], ["C", "1a", 0.6524, 0.1492, 0.3341], ["C", "1a", 0.6709, 0.1727, 0.9708], ["C", "1a", 0.6997, 0.8079, 0.4996], ["C", "1a", 0.7218, 0.9128, 0.8955], ["C", "1a", 0.7306, 0.6249, 0.5897], ["C", "1a", 0.7465, 0.4859, 0.5176], ["C", "1a", 0.8186, 0.1029, 0.403], ["C", "1a", 0.8408, 0.9355, 0.4848], ["C", "1a", 0.863, 0.8469, 0.0012], ["C", "1a", 0.8918, 0.1777, 0.9938], ["C", "1a", 0.8944, 0.5376, 0.3985], ["H", "1a", 0.027, 0.6093, 0.176], ["H", "1a", 0.0511, 0.9235, 0.195], ["H", "1a", 0.0769, 0.6957, 0.7971], ["H", "1a", 0.1392, 0.3784, 0.119], ["H", "1a", 0.17, 0.4903, 0.566], ["H", "1a", 0.2257, 0.0373, 0.1085], ["H", "1a", 0.2645, 0.6738, 0.8787], ["H", "1a", 0.2862, 0.4326, 0.2062], ["H", "1a", 0.3174, 0.9321, 0.6284], ["H", "1a", 0.3184, 0.7366, 0.1974], ["H", "1a", 0.3344, 0.4822, 0.0555], ["H", "1a", 0.3432, 0.2329, 0.5427], ["H", "1a", 0.3537, 0.8029, 0.0454], ["H", "1a", 0.3962, 0.0552, 0.3], ["H", "1a", 0.4345, 0.7704, 0.4349], ["H", "1a", 0.471, 0.5713, 0.653], ["H", "1a", 0.5553, 0.1173, 0.8105], ["H", "1a", 0.6061, 0.1054, 0.0545], ["H", "1a", 0.612, 0.3973, 0.864], ["H", "1a", 0.6155, 0.4694, 0.4908], ["H", "1a", 0.6365, 0.2633, 0.2795], ["H", "1a", 0.6946, 0.8445, 0.8425], ["H", "1a", 0.7852, 0.8089, 0.0852], ["H", "1a", 0.789, 0.3744, 0.5761], ["H", "1a", 0.8587, 0.6243, 0.6279], ["H", "1a", 0.9035, 0.2037, 0.076], ["H", "1a", 0.916, 0.5954, 0.9874], ["H", "1a", 0.9175, 0.1858, 0.3943], ["H", "1a", 0.9544, 0.9074, 0.5316], ["O", "1a", 0.0753, 0.5571, 0.4133], ["O", "1a", 0.2039, 0.4823, 0.6381], ["O", "1a", 0.5805, 0.5781, 0.6941], ["O", "1a", 0.5814, 0.3417, 0.9419], ["O", "1a", 0.8282, 0.5576, 0.2909], ["O", "1a", 0.9971, 0.3136, 0.8884], ["N", "1a", 0.1181, 0.637, 0.1068]]}}, "values": {"formation_energy_eV_per_atom": -0.232, "energy_above_hull_meV_per_atom": 175, "cohesive_energy_eV_per_atom": 4.91, "band_gap_eV": 3.71, "gap_is_direct": true, "least_direct_gap_eV": 3.71, "density_g_per_cm3": 1.45, "volume_Å3_per_atom": 8.37, "magnetic_order": "none", "covalent_groups_of_non_metals_per_formula_unit": {"C17H20NO3": 1, "C9H9O3": 1}, "dimensions_of_bonding": 0, "is_polar": true, "nearest_neighbours_Å": {"H–O": 0.98, "C–H": 1.08, "H–N": 1.08, "C–O": 1.26, "C–C": 1.33}, "neighbours": {"C1": "4 C at 1.50 to 1.55 Å", "C2": "1 H at 1.09 Å, 1 N at 1.51 Å and 2 C at 1.54 Å", "C3 and C8": "1 O at 1.36 to 1.37 Å and 2 C at 1.38 to 1.40 Å", "C4, C7 and C18": "3 C at 1.38 to 1.51 Å", "C5, C6 and C21": "2 H at 1.09 to 1.10 Å (104 to 109° apart) and 2 C at 1.50 to 1.54 Å (C–C–C 112 to 114°)", "C9": "3 H at 1.09 Å and 1 N at 1.48 Å", "C10": "2 H at 1.09 Å (109° apart), 1 N at 1.49 Å and 1 C at 1.51 Å (N–C–C 110°)", "C11, C12, C13, C14, C16, C22 and C23": "1 H at 1.08 to 1.09 Å and 2 C at 1.39 to 1.40 Å (C–C–C 119 to 122°)", "C15 and C19": "1 H at 1.08 to 1.09 Å and 2 C (1 at 1.33 and 1 at 1.50 Å) (C–C–C 118 to 119°)", "C17, C20 and C25": "1 H at 1.09 to 1.10 Å, 1 O at 1.41 to 1.46 Å and 2 C at 1.50 to 1.54 Å", "C24": "1 H at 1.10 Å and 3 C (1 at 1.50, 1 at 1.54 and 1 at 1.55 Å)", "C26": "2 O at 1.26 and 1.27 Å (122° apart) and 1 C at 1.52 Å", "H1": "1 N at 1.08 Å, facing 1 O at 1.55 Å (N–H···O 170°)", "H2, H3, H4, H6, H7, H8, H9, H10, H11, H12, H13, H14, H15, H17, H18, H20, H21, H22, H23, H24, H25, H26, H27, H28 and H29": "1 C at 1.08 to 1.10 Å", "H5": "1 O at 1.04 Å, facing 1 O at 1.45 Å (O–H···O 178°)", "H16 and H19": "1 O at 0.98 Å, facing 1 O at 1.77 Å (O–H···O 158 to 169°)", "O1 and O5": "1 C at 1.26 to 1.27 Å", "O2, O3 and O4": "1 H at 0.98 to 1.04 Å and 1 C at 1.36 to 1.43 Å", "O6": "2 C at 1.37 and 1.46 Å (107° apart)", "N": "1 H at 1.08 Å and 3 C (1 at 1.48, 1 at 1.49 and 1 at 1.51 Å)"}, "lowest_mixture_of_other_formulas": [{"formula": "C", "share_of_atoms": 0.363}, {"formula": "CH4", "space_group": "I-43m", "share_of_atoms": 0.282, "formation_energy_eV_per_atom": -0.258, "structure_is_from": "the Materials Project"}, {"formula": "H2O", "space_group": "R-3", "share_of_atoms": 0.242, "formation_energy_eV_per_atom": -1.067, "structure_is_from": "the Materials Project"}, {"formula": "NH3·H2O", "space_group": "Pbca", "share_of_atoms": 0.113, "formation_energy_eV_per_atom": -0.675}], "energy_above_that_mixture_meV_per_atom": 175}, "measured": ["Measured at an unlisted temperature: a = 6.698 Å, b = 7.944 Å, c = 10.810 Å, α = 72.64°, β = 85.55° and γ = 88.01° (Lutz and Spek, Acta Crystallographica C, 1998; COD 2007737). The relaxed volume is 5.2% smaller. In the measured cell, the relaxed fractional coordinates put every atom but H within 0.18 Å of its measured place, and every H within 0.32 Å. A measured place of H is often rough, above all where it was found with X-rays, which hardly see H and put it too near the atom that it is bonded to."], "notes_on_the_results": {"notes": ["DFT reaches this structure both by itself and after a learned potential has taken the relaxation's first steps. No distortion of lower symmetry was looked for, except any that an order of spins or orbitals brings, so the crystal may be unstable against one.", "Its volume ends 5% smaller than in the measured structure from which it began. The calculation leaves out thermal and zero-point expansion.", "The strongest bonds, judged by their lengths, form separate C₁₇H₂₀O₃N and C₉H₉O₃ groups, and the shortest contact between those is H–O at 1.45 Å. Between atoms other than H it is O–O at 2.49 Å.", "No moments survive from a start with parallel spins.", "The band gap is direct, at Γ."]}, "run_times": {"relaxation_and_ground_state": ["The learned potential PET-MAD, first guess at the structure, which DFT may not use (62 atoms): 94 s on 4 vCPUs (AMD EPYC).", "r²SCAN+rVV10 single point, 2 runs (62 atoms, 18 k-points, spin-polarised): 13 to 19 s each on 16 vCPUs (AMD EPYC).", "r²SCAN+rVV10 relaxation, 3 runs (62 atoms): from 29 s (18 k-points, 12 steps) to 38 s (90 k-points, 2 steps) on 16 vCPUs (AMD EPYC), summing to 98 s.", "r²SCAN+rVV10 single point with band energies, 2 runs (62 atoms, 18 k-points): 16 s (bands at 31 k-points) and 52 s (bands at 109 k-points) on 16 vCPUs (AMD EPYC).", "Together these used 59 vCPU-minutes."]}}